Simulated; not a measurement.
{"formula": "SrLa2Se4", "space_group": "Fd-3m", "property": "lattice thermal conductivity", "of": {"temperature_K": 300}, "method": {"name": "the phonons' Boltzmann equation with three-phonon, four-phonon and isotope scattering, and wave-like tunnelling between branches, on forces from r²SCAN+rVV10", "program": "The DFT code, phono3py 4.13 and FourPhonon 1.3, with our own scripts for the force constants", "known_error": "In our test of r²SCAN near 300 K on 44 crystals that are bonded in three dimensions, it lay typically 13% above single crystals' measured values and 50% above polycrystals', and one in ten was off by a factor of 2."}, "notes": ["The crystal is taken as perfectly ordered, and any mixing of its elements on one kind of site, as in a solid solution, would usually lower the conductivity, and greatly if their masses differ widely.", "The conductivity is a mean over directions, for the perfect lattice as it is at 0 K, whether or not that survives to this temperature.", "The force constants were fitted to the forces in 44 randomly displaced supercells, with Born charges found by perturbation theory with r²SCAN.", "The strongest bonds set the cubic forces' share, which says little of a loosely held atom.", "The carriers' medians are weighted by the heat that each mode carries, and that of the free path needn't be the product of the other two. These medians follow whichever modes still carry the heat, so more scattering can raise them.", "Branches are counted from the lowest at each wavevector.", "The phonons' mesh has 729 wavevectors, and a listed mode's share of the heat is that of all its equivalent wavevectors together. The modes nearest Γ also stand for the longer waves that the mesh misses, so their shares, and those of the lowest frequencies, depend on the mesh.", "Tunnelling between branches is in the conductivity, and is left out of the shares of the heat and of the medians.", "Wavevectors q are in the reciprocal axes of the conventional cell.", "The remaining notes are on the crystal's structure and ground state.", "The gap in r²SCAN+rVV10 is typically 20 to 30% too narrow, by our tests."], "caution": "The crystal's structure or ground state is in some doubt; see the notes after the results.", "structure": {"origin_choice": 2, "cell": {"a": 12.594}, "sites": [["Sr", "8a", 0.125, 0.125, 0.125], ["La", "16d", 0.5, 0.5, 0.5], ["Se", "32e", 0.2615, 0.2615, 0.2615]], "relaxed_in": "r²SCAN+rVV10", "starting_structure": "a guess, made by putting other elements into a known structure and scaling its cell"}, "values": {"conductivity_W_per_m_K": 2.2, "isotopically_pure_conductivity_W_per_m_K": 2.2, "conductivity_in_100_nm_grains_W_per_m_K": 1.6, "frequency_below_which_heat_is_carried_in_100_nm_grains_cm-1": {"50%": 37, "90%": 123}, "percent_of_heat_by_the_lowest_three_branches_in_100_nm_grains": 50, "lattice_thermal_diffusivity_mm2_per_s": 1.9, "isochoric_heat_capacity_MJ_per_m3_K": 1.13, "heat_carriers": {"median_free_path_nm": 22, "median_speed_km_per_s": 1.7, "median_lifetime_ps": 13, "percent_of_heat_capacity_that_carries_half_the_heat": 2.4}, "frequency_below_which_heat_is_carried_cm-1": {"50%": 29, "90%": 104}, "percent_of_heat_by_frequency_cm-1": {"0 to 20": 31, "20 to 40": 34, "40 to 60": 10, "60 to 80": 9, "80 to 100": 5, "100 to 120": 3, "120 to 140": 3, "140 to 160": 2, "over 160": 3}, "percent_of_heat_by_branch": {"1": 18, "2": 26, "3": 18, "4": 3, "5": 5, "6": 6, "7 to 42": 25}, "modes_that_carry_the_most_heat": [{"branch": 3, "at": "q = (1/9, 1/9, 1/9)", "equivalent_wavevectors": 8, "frequency_cm-1": 19, "speed_km_per_s": 3.8, "lifetime_ps": 69, "percent_of_heat": 8.1}, {"branch": 3, "at": "q = (2/9, 0, 0)", "equivalent_wavevectors": 6, "frequency_cm-1": 20, "speed_km_per_s": 3.3, "lifetime_ps": 52, "percent_of_heat": 3.3}, {"branch": 1, "at": "q = (1/3, 1/9, 1/9)", "equivalent_wavevectors": 24, "frequency_cm-1": 14, "speed_km_per_s": 1.9, "lifetime_ps": 45, "percent_of_heat": 2.9}, {"branch": 2, "at": "q = (2/9, 2/9, 0)", "equivalent_wavevectors": 12, "frequency_cm-1": 15, "speed_km_per_s": 1.8, "lifetime_ps": 86, "percent_of_heat": 2.6}, {"branch": 2, "at": "q = (1/3, 1/3, 1/9)", "equivalent_wavevectors": 24, "frequency_cm-1": 21, "speed_km_per_s": 1.9, "lifetime_ps": 42, "percent_of_heat": 2.5}, {"branch": 1, "at": "q = (2/9, 0, 0)", "equivalent_wavevectors": 6, "frequency_cm-1": 10, "speed_km_per_s": 1.7, "lifetime_ps": 120, "percent_of_heat": 2.1}, {"branch": 2, "at": "q = (2/9, 0, 0)", "equivalent_wavevectors": 6, "frequency_cm-1": 10, "speed_km_per_s": 1.7, "lifetime_ps": 120, "percent_of_heat": 2.1}, {"branch": 3, "at": "q = (2/9, 2/9, 0)", "equivalent_wavevectors": 12, "frequency_cm-1": 29, "speed_km_per_s": 3.0, "lifetime_ps": 23, "percent_of_heat": 2.0}], "heat_capacity_weighted_anharmonic_linewidth_percent_of_frequency": 1.6, "cubic_forces_at_classical_thermal_displacements_percent_of_harmonic": 21, "four_phonon_percent_of_heat_carrying_phonons_scattering": 10, "tunnelling_percent_of_conductivity": 10}, "ground_state": {"method": "r²SCAN+rVV10", "program": "dft", "energy_above_hull_meV_per_atom": 153, "magnetic_order": "none"}, "notes_on_the_results": {"notes": ["The conductivity would be 11% higher without four-phonon scattering, and 4% lower in the relaxation-time approximation.", "Our own correction for the longest sound waves, which phono3py's mesh samples poorly, gives 8% of the conductivity.", "The grains' walls are taken to scatter every phonon. The conductivity in grains includes 0.21 W/(m K) of tunnelling, which was calculated again with the walls' scattering added to the modes' widths.", "Tunnelling isn't calculated again for the mean values without four-phonon scattering and with one isotope of each element, but is held at 0.22 W/(m K).", "By the fitted force constants, the lowest optical mode at Γ is 33 cm⁻¹, with 58% of its kinetic energy on La and 42% on Se; and the lowest mode of the waves that double the cell, at L, is 20 cm⁻¹, moving the atoms mostly across the wavevector, with 48% of its kinetic energy on Se and 45% on La. Under 40 cm⁻¹ the fit can be off by tens of cm⁻¹, and can hide a weak instability. A mode can be low because its atoms are heavy, so these shares needn't show which atom is held most loosely.", "A separate calculation of its harmonic spectrum, by frozen waves, found no imaginary mode at its own wavevectors.", "The remaining notes are on the crystal's structure and ground state.", "The crystal lies 153 meV per atom above another structure of this formula, one from the Materials Project in space group I-42d."]}, "run_times": {"this_property": ["Drawing of randomly displaced supercells: 1 s on 4 vCPUs (AMD EPYC).", "r²SCAN+rVV10 single point, 48 runs: from 12 s (42 atoms, 4 k-points) to 1.9 min (70 atoms, 9 k-points) on 16 vCPUs, summing to 29 min.", "r²SCAN DFPT permittivity and Born charges with their ground state (14 atoms, 3×3×3 k-mesh, further k-points of its own for the field's response): 41 s on 16 vCPUs (Intel Xeon).", "phono3py and FourPhonon, phonon Boltzmann transport with three-phonon scattering and randomly sampled four-phonon processes, after a fit of force constants to given forces (14 atoms, 729 three-phonon q-points): 74 s on 16 vCPUs (Intel Xeon).", "Together these used 8.2 vCPU-hours."]}}